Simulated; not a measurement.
{"formula": "RbTaB2O6", "space_group": "Pmn2_1", "property": "band gap under pressure", "method": {"name": "r²SCAN, from cells of slightly less and more volume with the shape and atoms relaxed, at 0 K", "program": "dft", "known_error": "In our tests of r²SCAN on nine mostly stiff crystals without moments, the gap's dE/d ln V was on average 1.0 eV from the measured one and its dE/dP 7 meV per GPa, though a soft crystal's error per GPa can be many times that."}, "notes": ["The slopes leave out spin–orbit coupling, which can change them.", "The remaining notes are on the crystal's structure and ground state.", "In a wide-gap oxide of Ti, V, Nb, Ta, Mo or W, the gap in r²SCAN is typically 0 to 15% below the measured edge of absorption, by our tests."], "caution": "Some of these results are doubtful; see the notes after them.", "structure": {"cell": {"a": 7.492, "b": 3.905, "c": 9.556}, "sites": [["Rb", "2a", 0, 0.0475, 0], ["Ta", "2a", 0, 0.3527, 0.3947], ["B", "4b", 0.1652, 0.5158, 0.682], ["O", "2a", 0, 0.545, 0.7492], ["O", "2a", 0, 0.8788, 0.3956], ["O", "4b", 0.1813, 0.3945, 0.55], ["O", "4b", 0.1906, 0.3779, 0.2553]], "relaxed_in": "r²SCAN", "starting_structure": "a calculated one from the Materials Project"}, "values": {"gap_slope_with_pressure_meV_per_GPa": 38.6, "gap_slope_with_log_volume_eV": -2.05, "least_direct_gap_slope_with_log_volume_eV": -1.88, "hydrostatic_bulk_modulus_GPa": 53.2}, "ground_state": {"method": "r²SCAN", "program": "dft", "energy_above_hull_meV_per_atom": 0, "band_gap_eV": 4.13, "band_gap_with_spin_orbit_eV": 4.08, "magnetic_order": "none"}, "notes_on_the_results": {"notes": ["With 2% less and more volume (steps of 0.02 in ln V), and the shape and atoms relaxed, the pressure changes by +1.10 and −1.02 GPa, which is a bulk modulus of 53.2 GPa. Each 1% of volume changes a by 0.22%, b by 0.18% and c by 0.59%.", "The r²SCAN gap changes by +42 meV when squeezed and by −40 meV when stretched, so dE/d ln V is −2.05 eV and dE/dP is 38.6 meV per GPa.", "The least direct gap changes by +41 meV when squeezed and by −34 meV when stretched, so its dE/d ln V is −1.88 eV and its dE/dP is 35.3 meV per GPa.", "Its elastic constants didn't settle whether the structure is mechanically stable, and these results are for it with its symmetry kept."]}, "run_times": {"this_property": ["r²SCAN relaxation in a fixed cell, 8 runs (20 atoms, 144 k-points): from 10 s (5 steps) to 40 s (6 steps) on 16 vCPUs, summing to 2.5 min.", "r²SCAN single point with band energies, 3 runs (20 atoms, 36 k-points, bands at 36 k-points): 8 to 18 s each on 16 vCPUs (Intel Xeon), summing to 36 s.", "Together these used 50 vCPU-minutes."]}}